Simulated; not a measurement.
{"formula": "ZnTi(BO3)2", "space_group": "P2_1/c", "property": "electric field gradients and quadrupole couplings", "method": {"name": "r²SCAN", "program": "dft", "known_error": "In our tests on 74 crystals, 83 quadrupole couplings of various elements lay typically 10% from the measured ones, and within 25% four times in five, though small ones can be far off."}, "notes": ["The gradients are for atoms at rest. Vzz is the tensor's principal value of largest size. A coupling is the size of eQVzz/h, for the isotope's tabulated quadrupole moment Q (Stone, IAEA, INDC(NDS)-0833, 2021). A site's number counts its element's sites in the structure's order.", "The remaining notes are on the crystal's structure and ground state.", "In a wide-gap oxide of Ti, V, Nb, Ta, Mo or W, the gap in r²SCAN is typically 0 to 15% below the measured edge of absorption, by our tests."], "caution": "Some of these results are doubtful; see the notes after them.", "values": {"sites": {"Zn": {"Vzz_1e21_V_per_m2": 3.18, "asymmetry": 0.94, "isotope": "67Zn", "quadrupole_coupling_size_MHz": 9.37, "highest_NQR_line_MHz": 2.5}, "Ti": {"Vzz_1e21_V_per_m2": 2.83, "asymmetry": 0.98, "isotope": "49Ti", "quadrupole_coupling_size_MHz": 16.9, "highest_NQR_line_MHz": 3.25}, "B": {"Vzz_1e21_V_per_m2": 2.85, "asymmetry": 0.12, "Vzz_axis": "at 89° to its shortest bond (to O)", "isotope": "11B", "quadrupole_coupling_size_MHz": 2.79, "highest_NQR_line_MHz": 1.4}, "O1": {"Vzz_1e21_V_per_m2": -8.21, "asymmetry": 0.23, "isotope": "17O", "quadrupole_coupling_size_MHz": 5.08, "highest_NQR_line_MHz": 1.51}, "O2": {"Vzz_1e21_V_per_m2": -8.06, "asymmetry": 0.28, "isotope": "17O", "quadrupole_coupling_size_MHz": 4.99, "highest_NQR_line_MHz": 1.47}, "O3": {"Vzz_1e21_V_per_m2": 4.9, "asymmetry": 0.47, "isotope": "17O", "quadrupole_coupling_size_MHz": 3.03, "highest_NQR_line_MHz": 0.875}}}, "structure": {"cell": {"a": 4.433, "b": 5.65, "c": 8.614, "beta": 119.54}, "sites": [["Zn", "2a", 0, 0, 0], ["Ti", "2d", 0.5, 0, 0.5], ["B", "4e", 0.2483, 0.1294, 0.7472], ["O", "4e", 0.0642, 0.6735, 0.904], ["O", "4e", 0.2742, 0.1959, 0.9081], ["O", "4e", 0.4766, 0.5385, 0.7628]], "relaxed_in": "r²SCAN", "starting_structure": "a calculated one from the Open Quantum Materials Database"}, "ground_state": {"method": "r²SCAN", "program": "dft", "energy_above_hull_meV_per_atom": 72, "magnetic_order": "none"}, "notes_on_the_results": {"notes": ["Among the atoms of B, Vzz lies along 2 different directions.", "By Löwdin's projections, B's p orbital along the axis of Vzz holds 0.51 electrons, and the two across it 0.64 each on average. These counts move charge from anions to cations, so they compare only between sites with like neighbours, and to about 0.03 electron. In our tests an imbalance of under 0.2 electron followed the gradient poorly.", "Where the asymmetry is near 1, Vzz's sign and axis say little."]}, "run_times": {"this_property": ["r²SCAN single point with electric field gradients (20 atoms, 210 k-points): 6 s on 16 vCPUs (AMD EPYC).", "r²SCAN single point (20 atoms, 210 k-points): 10 s on 16 vCPUs (AMD EPYC).", "Together these used 4.3 vCPU-minutes."]}}